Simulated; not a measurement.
{"formula": "NiPtSn2", "space_group": "P-3m1", "property": "electric field gradients and quadrupole couplings", "method": {"name": "r²SCAN", "program": "our DFT code", "known_error": "These runs use's own PAW data, which differ from the ground state's."}, "notes": ["The gradients are for atoms at rest. Vzz is the tensor's principal value of largest size. A coupling is the size of eQVzz/h, for the isotope's tabulated quadrupole moment Q (Stone, IAEA, INDC(NDS)-0833, 2021).", "Spin–orbit coupling is left out, which can move the gradients at and beside Pt and Sn. In our tests it moved some heavy elements' by next to nothing, and Bi's in Bi₂Se₃ by over half.", "We haven't compared a gradient at Pt with measurement, so the known error doesn't cover it."], "caution": "Some of these results are doubtful; see the notes after them.", "values": {"sites": {"Ni": {"Vzz_1e21_V_per_m2": -2.9, "asymmetry": 0.0, "isotope": "61Ni", "quadrupole_coupling_size_MHz": 11.4, "highest_NQR_line_MHz": 5.68}, "Pt": {"Vzz_1e21_V_per_m2": -23.5, "asymmetry": 0.0, "Vzz_axis": "along c (towards a neighbouring Ni)"}, "Sn": {"Vzz_1e21_V_per_m2": 7.67, "asymmetry": 0.0}}}, "structure": {"cell": {"a": 4.049, "c": 5.244}, "sites": [["Ni", "1a", 0, 0, 0], ["Pt", "1b", 0, 0, 0.5], ["Sn", "2d", "1/3", "2/3", 0.2315]], "relaxed_in": "r²SCAN", "starting_structure": "a guess, made by putting other elements into another crystal's structure, and relaxing or resizing it with learned potentials"}, "ground_state": {"method": "r²SCAN", "program": "our DFT code", "energy_above_hull_meV_per_atom": 0, "magnetic_order": "none"}, "notes_on_the_results": {"notes": ["By Löwdin's projections in our DFT code, Pt's d orbitals hold 9.05 electrons, and dxy + dx²−y² − (dxz + dyz)/2 − dz² is +0.08, with z along the axis of Vzz. These counts move charge from anions to cations, so they compare only between sites with like neighbours, and to about 0.03 electron. A positive imbalance makes Vzz more positive, but uneven p orbitals, which aren't counted, often outweigh it.", "The gradient at Pt is what is left of large parts that cancel.", "The gradient at Ni is less sure than the known error says. In our repeats of gradients over 0.3 × 10²¹ V/m² that passed our other checks, our DFT code's and VASP's sizes differed by over a quarter at 17 of 48 sites of Ni, against 4% of the sites of most other elements.", "At Ni and Sn, a coarser mesh of k-points may change the gradient by up to a quarter, or by 0.04 × 10²¹ V/m² where it is small."]}, "run_times": {"this_property": ["Our DFT code, r²SCAN single point with electric field gradients (4 atoms, 16,128 k-points): 85 s on 4 vCPUs (Intel Xeon).", "Our DFT code, r²SCAN single point with electric field gradients on a coarser k-mesh as a check (4 atoms, 6,174 k-points): 56 s on 4 vCPUs (Intel Xeon).", "Our DFT code, r²SCAN single point (4 atoms, 3,328 k-points): 26 s on 4 vCPUs (AMD EPYC).", "Together these used 11 vCPU-minutes."]}}